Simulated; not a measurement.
{"formula": "Lu(HSeO3)(SeO3)·2H2O", "space_group": "P2_12_12_1", "property": "spin–orbit splittings at the band edges", "method": {"name": "r²SCAN with spin–orbit coupling", "program": "dft", "known_error": "In our tests on 11 semiconductors with no atom heavier than tellurium, r²SCAN's split-off energies were typically 5% under the measured ones (in Carrier and Wei, arXiv:cond-mat/0403409), while its gaps are usually too narrow, and its spin splittings have had only one test against measurement (Sakano et al., arXiv:1205.3005)."}, "notes": ["The bands, and so the gap, were made self-consistent with spin–orbit coupling, with no atom moved.", "r²SCAN puts lutetium's filled 4f level too high, so it may form the valence top here or mix into it, where a real crystal's doesn't.", "Coordinates of k are in the reciprocal axes of the conventional cell.", "The remaining notes are on the crystal's structure and ground state.", "The gap in r²SCAN+rVV10 is typically 20 to 30% too narrow, by our tests."], "values": {"r²SCAN_gap_without_the_coupling_eV": 5.04, "r²SCAN_gap_with_the_coupling_eV": 5.01, "valence_top_at": "near k = (0, 0, 0.42)", "conduction_bottom_at": "near k = (0.46, 0.25, 0)", "valence_spin_splitting_meV": 2, "valence_spin_splitting_coefficient_α_eV_Å": "under 0.05", "conduction_spin_splitting_meV": 8}, "structure": {"cell": {"a": 6.468, "b": 6.789, "c": 15.836}, "sites": [["Lu", "4a", 0.1228, 0.118, 0.2171], ["H", "4a", 0.0412, 0.2545, 0.8985], ["H", "4a", 0.025, 0.4263, 0.1016], ["H", "4a", 0.1084, 0.2569, 0.0399], ["H", "4a", 0.182, 0.0764, 0.9167], ["H", "4a", 0.1858, 0.167, 0.5483], ["Se", "4a", 0.129, 0.3269, 0.4229], ["Se", "4a", 0.1508, 0.3767, 0.7268], ["O", "4a", 0.0368, 0.8882, 0.699], ["O", "4a", 0.0572, 0.2074, 0.5176], ["O", "4a", 0.1095, 0.9093, 0.1014], ["O", "4a", 0.0878, 0.1684, 0.9438], ["O", "4a", 0.1119, 0.3087, 0.0986], ["O", "4a", 0.1467, 0.1206, 0.362], ["O", "4a", 0.1852, 0.4392, 0.2598], ["O", "4a", 0.1906, 0.8008, 0.2667]], "relaxed_in": "r²SCAN+rVV10", "starting_structure": "a measured one from the Crystallography Open Database"}, "ground_state": {"method": "r²SCAN+rVV10", "program": "dft", "energy_above_hull_meV_per_atom": 0, "magnetic_order": "none"}, "notes_on_the_results": {"notes": ["Without the coupling, neither edge is a threefold level that lies clear of the other bands, so no split-off energy is given.", "Spins at the valence edge: the band's two branches lie 2.3 meV apart. The edge lies 0.033 Å⁻¹ from the zone-boundary point k = (0, 0, 0.5), where time reversal makes them meet, and under 1 meV higher than the band there. Near that point they have no splitting that is linear in k, or one with a coefficient under 0.05 eV Å. The fit gives about 0.034, which is too small to be resolved here.", "Spins at the conduction edge: the band's two branches lie 8.4 meV apart. The edge is a valley away from the k-points at which time reversal makes them meet, so it has no linear coefficient. Of such points the band comes nearest to the edge at the zone-boundary point k = (0, 0.5, 0), 12 meV higher, near which its branches part by 2αk, with α of 0.31 eV Å along [0 1 0] and next to nothing across it."]}, "run_times": {"this_property": ["r²SCAN single point, 2 runs (64 atoms): 14 s (18 k-points) and 23 s (60 k-points) on 16 vCPUs (AMD EPYC).", "r²SCAN single point with band energies, 3 runs (64 atoms, 18 k-points): from 27 s (bands at 7 k-points) to 88 s (bands at 37 k-points) on 16 vCPUs (Intel Xeon), summing to 2.9 min.", "r²SCAN+SOC single point with band energies (64 atoms, 18 k-points, with a search for the band edges over many further k-points): 7.3 min on 16 vCPUs (AMD EPYC).", "Together these used 2.9 vCPU-hours."]}}